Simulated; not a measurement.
{"formula": "LiNpO2(AsO4)", "space_group": "P-1", "property": "Mössbauer parameters", "of": {"nucleus": "237Np"}, "method": {"name": "r²SCAN", "program": "dft", "known_error": "In our tests its isomer shifts missed 6 measured ones by 6 mm/s on average, of a range of 92."}, "notes": ["The parameters are for atoms at rest. They are calculated with harder PAW data than usual. Velocities are for the γ ray of 59.54 keV. They are calculated without the U, on the structure and in the magnetic order that r²SCAN+U gave. The coupling is eQVzz, for the ground level's tabulated quadrupole moment Q of +3886 mb (Stone, IAEA, INDC(NDS)-0833, 2021). A site's number counts its element's sites in the structure's order.", "The isomer shift is against NpAl₂, from the density at the nucleus by a straight line that is fitted to the measured shifts of 6 sites. So few sites, of which only one is in a metal, make the known error itself unsure. The one of Np(VI) was missed by 16 mm/s when it was left out of the fit. We haven't compared this nucleus's calculated couplings with measured ones.", "Spin–orbit coupling is left out, which can move the gradients at and beside Np. In our tests it moved some heavy elements' by next to nothing, and Bi's in Bi₂Se₃ by over half.", "The gradients are those of the magnetic state, whose order, uneven filling of the orbitals or slight distortion can give a site a gradient or an asymmetry that the structure's symmetry forbids.", "The remaining notes are on the crystal's structure and ground state.", "The ground state's moments on neptunium are the spins alone, without the orbital moments that spin–orbit coupling brings. The real moments on neptunium, and their order, may be quite different, or they may vanish.", "With spin–orbit coupling a gap in r²SCAN+U is usually too narrow, so it needn't be nearer the real one than the gap without.", "r²SCAN+U can choose the wrong magnetic order, or give one to a crystal that really has none."], "caution": "The crystal's structure or ground state is in some doubt; see the notes after the results.", "values": {"sites": {"Np1": {"isomer_shift_mm_per_s": -50, "quadrupole_coupling_mm_per_s": null}, "Np2": {"isomer_shift_mm_per_s": -50, "quadrupole_coupling_mm_per_s": null}}, "mean_isomer_shift_mm_per_s": -50}, "structure": {"cell": {"a": 5.018, "b": 5.314, "c": 10.059, "alpha": 89.79, "beta": 82.8, "gamma": 74.94}, "sites": [["Li", "2i", 0.0473, 0.5575, 0.2301], ["Np", "1a", 0, 0, 0], ["Np", "1h", 0.5, 0.5, 0.5], ["As", "2i", 0.4193, 0.9795, 0.2575], ["O", "2i", 0.1802, 0.5072, 0.5995], ["O", "2i", 0.1925, 0.1697, 0.1633], ["O", "2i", 0.2371, 0.6955, 0.0164], ["O", "2i", 0.268, 0.1501, 0.8348], ["O", "2i", 0.2886, 0.7388, 0.3257], ["O", "2i", 0.4648, 0.1675, 0.3808]], "relaxed_in": "r²SCAN+U (U = 1 eV on Np)", "starting_structure": "a guess, made by putting other elements into another crystal's structure, and relaxing or resizing it with learned potentials"}, "ground_state": {"method": "r²SCAN+U", "program": "dft", "energy_above_hull_meV_per_atom": 0, "magnetic_order": "ferromagnetic", "kind_of_order_is_decided_in_this_method": false}, "notes_on_the_results": {"notes": ["At Np1 the calculation gives a quadrupole coupling eQVzz of +238.23 mm/s, from Vzz = +122 towards a neighbouring O and η = 0.08, with Vzz in 10²¹ V/m².", "At Np2 the calculation gives a quadrupole coupling eQVzz of +203.30 mm/s, from Vzz = +104 towards a neighbouring O and η = 0.59, with Vzz in 10²¹ V/m².", "No quadrupole coupling is given as a value, since the f shell may be partly filled, and this calculation can't be relied on for which of its orbitals are filled.", "No hyperfine field is given, since at Np it usually comes mostly from the 5f electrons' orbital moment, which needs spin–orbit coupling.", "The remaining notes are on the crystal's structure and ground state.", "The magnetic order is undecided, since the lowest states are too close to rank with confidence.", "The gap depends on the order: in r²SCAN+U and on the same k-points, another state, with opposed spins and no net moment, has a gap that is 0.14 eV wider.", "The electrons with a U may settle in several states, and this is the lowest that a search found in this cell."]}, "run_times": {"this_property": ["r²SCAN single point, 2 runs (18 atoms, spin-polarised): 16 s (40 k-points) and 19 s (168 k-points) on 16 vCPUs.", "r²SCAN single point with electric field gradients (18 atoms, 168 k-points, spin-polarised, 800 eV cutoff): 42 s on 16 vCPUs (AMD EPYC).", "Together these used 21 vCPU-minutes."]}}